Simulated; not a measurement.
{"material": "amorphous Mg₀.₈Ta₀.₂O₁.₃ on 4H-SiC", "family": "amorphous insulators on GaN and silicon carbide", "design": {"channel": "4H-SiC", "host": "Mg", "guest": "Ta", "share": 0.2, "nitrogen": 0}, "what": "one cell of amorphous Mg₀.₈Ta₀.₂O₁.₃", "formula": "Mg40Ta10O65", "method": "Quenched from the melt with the learned potential PET-MAD, which also gave the vibrations, and relaxed with its cell in r²SCAN (our DFT code). The gap with vibrations is from one snapshot, so its difference from the gap at rest is noisy. A gap is at Γ. It passes over one filled level for every 20 anions, and up to as many empty ones that are spread over fewer than ten atoms. The optical permittivity is from r²SCAN in VASP.", "check_against_measurements": {"summary": "Barriers for holes were compared with 18 photoemission values from three groups, mostly of simple oxides on GaN. A change of insulator within one group's values was 0.63 eV off, against 1.03 eV for predicting no change, but among the metal oxides alone it was hardly better than predicting no change. Barriers for electrons failed the same check (1.6 eV off, no better than no change), and oxynitrides, the interface's own dipole and the other properties are unchecked.", "properties": {"barrier for holes": {"bar": "missed, with an error in a change of 0.63 eV, where 0.5 was allowed and predicting no change gives 1.03", "least_change_taken_as_resolved": "0.65 eV"}}, "failed": {"barrier for electrons": "an error in a change of 1.63 eV, against a bar of 0.50 and 1.60 for predicting no change"}}, "known_limit": "Against 12 measured cases on GaN and SiC, ten of this method's conduction edges were within about 0.8 eV, as often high as low. MgO's was about 3 eV too low, and that of an oxide of Al and Ti 1.5 eV too high. So a change in the barrier for electrons between insulators was no better than predicting none.", "caveats": ["By our own rule, a cell is partly crystallised if its cations' strongest Bragg peak is over half a perfect crystal's. Glassy ones have 0.15 to 0.4 of it, and some lie between.", "The hybrid's gaps of these glasses can miss those of real films by about 2 eV either way. Silica's is 9.9 eV against a measured 8.9 (Afanas'ev and Stesmans, 2000), and MgO's barriers on GaN are 2.3 eV for holes and 0.1 for electrons, against a measured 1.2 and 2.8 (Supardan and colleagues, 2019)."], "quench_ps": 14.1, "partly_crystallised": false, "density_g_cm3": 4.494, "optical_permittivity_zz": 3.12, "gap_ev": {"r2scan": 3.941, "hse06": 4.94, "dielectric_dependent_pbe0": 6.336, "dielectric_dependent_pbe0_with_vibrations": 6.2}, "cations": {"Mg": {"anions_around": 4.65, "median_bond_angstrom": 2.022}, "Ta": {"anions_around": 5.4, "median_bond_angstrom": 1.932}}, "largest_force_left_ev_angstrom": 0.031, "structure_from_learned_potential": {"lattice_angstrom": [[11.211, 0.0, 0.0], [0.0, 11.211, 0.0], [0.0, 0.0, 11.211]], "sites_fractional": [["O", 0.4055, 0.9078, 0.8375], ["Mg", 0.0829, 0.053, 0.9686], ["O", 0.3666, 0.2045, 0.7753], ["O", 0.8631, 0.9165, 0.1571], ["Mg", 0.6315, 0.3509, 0.2682], ["O", 0.5954, 0.7854, 0.4367], ["Mg", 0.9979, 0.5418, 0.7962], ["Ta", 0.538, 0.5198, 0.9283], ["Mg", 0.109, 0.296, 0.9809], ["Ta", 0.2423, 0.3128, 0.7299], ["O", 0.4679, 0.3564, 0.4726], ["Mg", 0.86, 0.2592, 0.1309], ["O", 0.1475, 0.796, 0.7604], ["Mg", 0.0546, 0.0968, 0.6963], ["O", 0.9139, 0.7107, 0.838], ["Ta", 0.4148, 0.215, 0.3654], ["Mg", 0.6304, 0.212, 0.9532], ["Mg", 0.5918, 0.4012, 0.5936], ["O", 0.8795, 0.2249, 0.6221], ["Mg", 0.2454, 0.1336, 0.1776], ["O", 0.2461, 0.2383, 0.336], ["O", 0.2905, 0.4371, 0.6359], ["Ta", 0.5585, 0.8116, 0.2655], ["O", 0.7222, 0.1544, 0.0937], ["O", 0.8698, 0.6425, 0.1144], ["Mg", 0.5634, 0.0806, 0.1534], ["O", 0.2745, 0.5205, 0.1257], ["O", 0.6252, 0.9637, 0.2721], ["Mg", 0.8652, 0.7616, 0.2481], ["O", 0.2094, 0.7577, 0.2239], ["O", 0.7637, 0.1773, 0.8418], ["Mg", 0.2377, 0.5469, 0.9578], ["O", 0.133, 0.2514, 0.6247], ["O", 0.0979, 0.6611, 0.4314], ["O", 0.4367, 0.8436, 0.1539], ["O", 0.0517, 0.057, 0.5201], ["O", 0.1421, 0.9987, 0.2499], ["Mg", 0.1392, 0.8278, 0.3642], ["Mg", 0.2248, 0.039, 0.5154], ["O", 0.0707, 0.5952, 0.9462], ["Ta", 0.4386, 0.5043, 0.3785], ["Mg", 0.7318, 0.5681, 0.2069], ["Mg", 0.9381, 0.6517, 0.5033], ["O", 0.7504, 0.0148, 0.5253], ["Mg", 0.2016, 0.3821, 0.2358], ["Mg", 0.9032, 0.2861, 0.851], ["Mg", 0.9997, 0.2171, 0.4811], ["O", 0.6148, 0.0165, 0.7181], ["O", 0.235, 0.86, 0.5079], ["O", 0.242, 0.034, 0.0261], ["O", 0.9895, 0.3893, 0.4613], ["Mg", 0.4064, 0.7519, 0.4924], ["O", 0.6833, 0.6076, 0.9096], ["O", 0.3843, 0.5607, 0.8685], ["Mg", 0.5787, 0.9421, 0.8729], ["Mg", 0.9206, 0.9467, 0.5159], ["O", 0.4095, 0.1094, 0.2301], ["O", 0.2662, 0.4914, 0.3756], ["O", 0.6074, 0.5178, 0.3246], ["O", 0.053, 0.4751, 0.2238], ["Mg", 0.717, 0.0827, 0.3669], ["Mg", 0.2619, 0.8887, 0.1235], ["O", 0.0065, 0.9014, 0.955], ["Mg", 0.7705, 0.7287, 0.0019], ["Mg", 0.3595, 0.6743, 0.1478], ["O", 0.7915, 0.3973, 0.2184], ["O", 0.9745, 0.1125, 0.0966], ["O", 0.5957, 0.1984, 0.3354], ["O", 0.5352, 0.3579, 0.9849], ["Ta", 0.9724, 0.0138, 0.243], ["O", 0.8922, 0.1324, 0.3332], ["Ta", 0.7478, 0.1285, 0.6758], ["O", 0.4889, 0.5773, 0.5268], ["Mg", 0.6219, 0.8928, 0.5784], ["Mg", 0.9714, 0.5115, 0.0748], ["O", 0.3846, 0.1216, 0.5031], ["Ta", 0.0919, 0.766, 0.9134], ["Ta", 0.8388, 0.8339, 0.7511], ["O", 0.8866, 0.9976, 0.7213], ["O", 0.2257, 0.015, 0.6986], ["Mg", 0.7286, 0.5501, 0.746], ["O", 0.702, 0.7699, 0.6853], ["Mg", 0.1408, 0.478, 0.5093], ["Mg", 0.6724, 0.6181, 0.46], ["O", 0.5259, 0.075, 0.9758], ["Mg", 0.8185, 0.0162, 0.0181], ["O", 0.8316, 0.6266, 0.3654], ["Mg", 0.142, 0.7157, 0.5977], ["O", 0.7419, 0.5032, 0.5726], ["O", 0.9613, 0.875, 0.3558], ["O", 0.9476, 0.3515, 0.0087], ["O", 0.6233, 0.2307, 0.629], ["Mg", 0.4086, 0.5589, 0.6907], ["O", 0.6787, 0.7382, 0.1806], ["O", 0.3213, 0.7035, 0.6488], ["Mg", 0.8881, 0.408, 0.6044], ["O", 0.4274, 0.6777, 0.3218], ["O", 0.0584, 0.1798, 0.8535], ["O", 0.0405, 0.5643, 0.6324], ["O", 0.5634, 0.4799, 0.7491], ["Mg", 0.4767, 0.1228, 0.6525], ["O", 0.503, 0.5801, 0.0787], ["O", 0.4476, 0.9008, 0.5979], ["Mg", 0.9158, 0.4637, 0.326], ["O", 0.4459, 0.3675, 0.2531], ["O", 0.1767, 0.4019, 0.8574], ["Mg", 0.3636, 0.0723, 0.9104], ["O", 0.9291, 0.7956, 0.6063], ["O", 0.2354, 0.7597, 0.9919], ["O", 0.7468, 0.8841, 0.91], ["Mg", 0.389, 0.3846, 0.0919], ["O", 0.2393, 0.2846, 0.0905], ["Ta", 0.3173, 0.8727, 0.7005], ["Mg", 0.1605, 0.6036, 0.2746], ["O", 0.8659, 0.4376, 0.7754]]}, "structure_after_r2scan": {"lattice_angstrom": [[10.939, 0.077, 0.003], [0.077, 11.297, -0.022], [0.003, -0.022, 11.426]], "sites_fractional": [["O", 0.4061, 0.9029, 0.8392], ["Mg", 0.0848, 0.0578, 0.9638], ["O", 0.3594, 0.2034, 0.7773], ["O", 0.8692, 0.909, 0.1542], ["Mg", 0.6353, 0.3484, 0.2739], ["O", 0.5895, 0.7882, 0.4466], ["Mg", 0.0154, 0.5307, 0.7987], ["Ta", 0.5423, 0.5169, 0.9255], ["Mg", 0.1128, 0.3021, 0.9825], ["Ta", 0.2319, 0.3125, 0.7363], ["O", 0.4579, 0.357, 0.4746], ["Mg", 0.8588, 0.2544, 0.1283], ["O", 0.1454, 0.7914, 0.7644], ["Mg", 0.0547, 0.1013, 0.6902], ["O", 0.9136, 0.7138, 0.8365], ["Ta", 0.4158, 0.2148, 0.3677], ["Mg", 0.6308, 0.2069, 0.9509], ["Mg", 0.5892, 0.4082, 0.5904], ["O", 0.8791, 0.2271, 0.6134], ["Mg", 0.2493, 0.1329, 0.1759], ["O", 0.2427, 0.2375, 0.3336], ["O", 0.2905, 0.4328, 0.6462], ["Ta", 0.5528, 0.8215, 0.2813], ["O", 0.7222, 0.1473, 0.0898], ["O", 0.8516, 0.6398, 0.1087], ["Mg", 0.5645, 0.0682, 0.1427], ["O", 0.2858, 0.5209, 0.1274], ["O", 0.6257, 0.9699, 0.2782], ["Mg", 0.8562, 0.7555, 0.2465], ["O", 0.2018, 0.7533, 0.223], ["O", 0.7647, 0.1827, 0.8352], ["Mg", 0.2376, 0.5557, 0.9683], ["O", 0.1258, 0.2585, 0.6247], ["O", 0.0985, 0.6568, 0.4352], ["O", 0.4314, 0.8452, 0.1648], ["O", 0.0552, 0.0602, 0.517], ["O", 0.1472, 0.9954, 0.2467], ["Mg", 0.1373, 0.8195, 0.3669], ["Mg", 0.2298, 0.0277, 0.5166], ["O", 0.0644, 0.5991, 0.9528], ["Ta", 0.4373, 0.5022, 0.3807], ["Mg", 0.6978, 0.5664, 0.1804], ["Mg", 0.9348, 0.6465, 0.5076], ["O", 0.7518, 0.0186, 0.5267], ["Mg", 0.2009, 0.3807, 0.2359], ["Mg", 0.9046, 0.288, 0.8526], ["Mg", 0.0034, 0.219, 0.4732], ["O", 0.6092, 0.0269, 0.7145], ["O", 0.2324, 0.8527, 0.508], ["O", 0.2436, 0.0327, 0.0276], ["O", 0.9876, 0.3914, 0.4543], ["Mg", 0.4062, 0.7466, 0.5008], ["O", 0.6864, 0.6063, 0.8989], ["O", 0.3867, 0.5685, 0.8766], ["Mg", 0.5823, 0.9432, 0.863], ["Mg", 0.9249, 0.9473, 0.514], ["O", 0.4185, 0.1161, 0.2297], ["O", 0.2618, 0.4873, 0.3726], ["O", 0.609, 0.5131, 0.3291], ["O", 0.0494, 0.4765, 0.2186], ["Mg", 0.7196, 0.0855, 0.3709], ["Mg", 0.2545, 0.8863, 0.1257], ["O", 0.0024, 0.9088, 0.946], ["Mg", 0.785, 0.7241, 0.9772], ["Mg", 0.3655, 0.6744, 0.1561], ["O", 0.788, 0.3982, 0.2077], ["O", 0.9767, 0.1083, 0.095], ["O", 0.6004, 0.2064, 0.3544], ["O", 0.5349, 0.3555, 0.9785], ["Ta", 0.9741, 0.0095, 0.2409], ["O", 0.8937, 0.1321, 0.3271], ["Ta", 0.747, 0.1356, 0.6721], ["O", 0.4882, 0.5724, 0.5295], ["Mg", 0.6198, 0.9024, 0.579], ["Mg", 0.9584, 0.5079, 0.0754], ["O", 0.3863, 0.1184, 0.5011], ["Ta", 0.0868, 0.7671, 0.9143], ["Ta", 0.8455, 0.8417, 0.7469], ["O", 0.8921, 0.0035, 0.7186], ["O", 0.2217, 0.0102, 0.6977], ["Mg", 0.7349, 0.5436, 0.7442], ["O", 0.7028, 0.7874, 0.686], ["Mg", 0.1408, 0.4777, 0.5072], ["Mg", 0.6744, 0.6188, 0.455], ["O", 0.5269, 0.07, 0.9705], ["Mg", 0.8264, 0.0073, 0.0181], ["O", 0.8348, 0.6294, 0.3689], ["Mg", 0.1368, 0.7163, 0.5994], ["O", 0.747, 0.5098, 0.5737], ["O", 0.9589, 0.8775, 0.3555], ["O", 0.9448, 0.3481, 0.0083], ["O", 0.6208, 0.24, 0.6285], ["Mg", 0.4059, 0.5565, 0.6964], ["O", 0.6723, 0.7405, 0.2072], ["O", 0.3206, 0.7007, 0.6535], ["Mg", 0.8968, 0.4088, 0.6039], ["O", 0.425, 0.6753, 0.3284], ["O", 0.072, 0.188, 0.8493], ["O", 0.0406, 0.5593, 0.6336], ["O", 0.5645, 0.477, 0.7504], ["Mg", 0.4729, 0.136, 0.6518], ["O", 0.5319, 0.5725, 0.083], ["O", 0.4433, 0.8985, 0.6021], ["Mg", 0.9073, 0.4687, 0.3212], ["O", 0.4483, 0.3662, 0.256], ["O", 0.169, 0.4131, 0.8593], ["Mg", 0.3622, 0.0678, 0.9087], ["O", 0.9383, 0.7962, 0.6058], ["O", 0.2331, 0.7598, 0.9939], ["O", 0.7499, 0.8861, 0.9058], ["Mg", 0.3951, 0.38, 0.0953], ["O", 0.2421, 0.2848, 0.092], ["Ta", 0.3161, 0.8685, 0.7058], ["Mg", 0.1561, 0.6012, 0.2764], ["O", 0.8749, 0.435, 0.7738]]}, "run_times": ["r²SCAN and HSE06 on the channel's crystal in our DFT code (8 atoms): 8 s on 16 vCPUs (Intel Xeon).", "melt, quench and vibrations of the glass with PET-MAD, 6 runs (115 atoms): 1,229 to 3,295 s each on 4 vCPUs (AMD EPYC, Intel Xeon).", "r²SCAN relaxation of the glass in our DFT code, 6 runs (115 atoms): 214 to 335 s each on 16 vCPUs (AMD EPYC, Intel Xeon).", "levels of the glass in our DFT code, once with HSE06 and twice with dielectric-dependent PBE0, 6 runs (115 atoms): 270 to 458 s each on 16 vCPUs (AMD EPYC, Intel Xeon).", "melt and quench of the insulator on the channel with PET-MAD, 10 runs (295 atoms): 1,020 to 1,898 s each on 16 vCPUs (AMD EPYC, Intel Xeon).", "r²SCAN relaxation of the stack in our DFT code, 10 runs (391 atoms): 221 to 541 s each on 16 vCPUs (Intel Xeon)."]}